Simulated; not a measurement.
{"formula": "Sc2ZrNi4Ge2Si2", "space_group": "Immm", "property": "orbital make-up of the electronic states", "method": {"name": "r²SCAN, with Löwdin's projections of the states", "program": "our DFT code", "known_error": "In our tests on 61 crystals, our DFT code and VASP agreed within 0.05 eV on a centre and 1 point on a share nine times in ten, but another choice of orbitals often changes a share by 10 to 60% of itself, and typically moves a centre by 0.1 eV, or by 0.3 for an early metal's d and 0.7 for a metal's p."}, "notes": ["Our DFT code projects the states on free atoms' orbitals, made orthogonal by Löwdin's method, and our own script averages over energy, so counts and shares are approximate.", "A shell's centre is the mean energy of the middle 80% of its filled states, over all its element's atoms, and its marks are the means around their 10% and 90% points. Its count includes its share of the bonds, so a formally empty shell has one too.", "Energies are from the Fermi level, and states are counted down to −12 eV, or −17 for Sc 3d, Zr 4d, Ge 4s, Ge 4p and Si 3p. A shell may have gaps between its marks, so its centre is a mean and needn't be a level. Weight in a distant band can pull a mark far out, and the centre too.", "Densities of states are of both spins, and are converged to about 5%, except beside narrow peaks and in dips. Those at the Fermi level are averaged over about 0.1 eV, so beside a steep edge they take in its tail.", "The rest of the states lies in shells that aren't named, such as most elements' outer s, or in no orbital, as between the atoms. Most metals' empty p shells aren't projected on, so their neighbours' counts and shares take in part of that weight.", "The d shell of Sc is wide enough to take in part of the neighbours' states, so its weight in the filled states and at the Fermi level can be too high."], "values": {"filled_shells": {"Sc 3d": {"electrons_per_atom": 2.0, "centre_eV": -2.32, "lower_mark_eV": -6.9, "upper_mark_eV": -0.4}, "Zr 4d": {"electrons_per_atom": 3.2, "centre_eV": -2.37, "lower_mark_eV": -6.4, "upper_mark_eV": -0.3}, "Ni 3d": {"electrons_per_atom": 8.9, "centre_eV": -2.14, "lower_mark_eV": -3.7, "upper_mark_eV": -0.9}, "Ge 4s": {"electrons_per_atom": 1.4, "centre_eV": -9.54, "lower_mark_eV": -10.8, "upper_mark_eV": -5.5}, "Ge 4p": {"electrons_per_atom": 3.3, "centre_eV": -3.68, "lower_mark_eV": -5.8, "upper_mark_eV": -0.8}, "Si 3p": {"electrons_per_atom": 3.2, "centre_eV": -3.17, "lower_mark_eV": -6.0, "upper_mark_eV": -0.8}}, "states_at_the_fermi_level_per_eV_per_atom": 0.65, "mean_states_per_eV_per_atom_in_ranges_from_the_fermi_level": {"−1.5 to 0 eV": 0.84, "−0.3 to 0 eV": 0.6, "0 to 0.3 eV": 0.47, "0 to 1.5 eV": 0.42}, "shares_at_the_fermi_level_percent": {"Ni 3d": 44, "Zr 4d": 16, "Sc 3d": 16, "Ge 4p": 11, "Si 3p": 7, "the rest": 5}, "states_at_the_fermi_level_per_eV_per_atom_of_its_element": {"Sc 3d": 0.57, "Zr 4d": 1.15, "Ni 3d": 0.79, "Ge 4s": 0.014, "Ge 4p": 0.41, "Si 3p": 0.26}}, "structure": {"cell": {"a": 3.88, "b": 6.478, "c": 12.713}, "sites": [["Sc", "4i", 0, 0, 0.3742], ["Zr", "2b", 0, 0.5, 0.5], ["Ni", "8l", 0, 0.1965, 0.1725], ["Ge", "4j", 0.5, 0, 0.219], ["Si", "4g", 0, 0.3078, 0]], "relaxed_in": "r²SCAN", "starting_structure": "a calculated one from the Open Quantum Materials Database"}, "ground_state": {"method": "r²SCAN", "program": "our DFT code", "energy_above_hull_meV_per_atom": 70, "magnetic_order": "none"}, "notes_on_the_results": {"notes": ["Within 1.5 eV of the Fermi level the density of states, per eV and atom and averaged over about 0.1 eV, is highest (1.48) at the lower end of that range. Within 1.5 eV of the Fermi level it is lowest (0.29) at +0.60 eV."]}, "run_times": {"this_property": ["Our DFT code, r²SCAN single point with density of states (11 atoms, 10×10×10 k-mesh, 18×18×18 k-mesh for the density of states): 48 s on 16 vCPUs (AMD EPYC)."]}}